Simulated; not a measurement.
{"formula": "USnF6", "space_group": "P2/c", "property": "magnetic ordering temperature, exchange couplings and magnons", "method": {"name": "r²SCAN+rVV10 fit to collinear orders' energies, with a classical Monte Carlo", "program": "The DFT code and UppASD 6.0.2", "known_error": "Our tests had too few crystals with such spins to give its error."}, "notes": ["These values belong to the calculated collinear order, which may well not be the real one, and another order would have others.", "The couplings are from the energies of collinear orders, with the relaxed crystal held. 21 runs were made, in cells of up to 32 atoms. The k-meshes have 36 to 72 points.", "The Curie–Weiss temperature is much rougher than an ordering temperature, and can have the wrong sign where couplings compete.", "With the same couplings, quantum spins S would have mean-field and Curie–Weiss temperatures (S + 1)/S times as large as these classical ones.", "The remaining notes are on the crystal's structure and ground state.", "A partly filled 5f shell has several states in r²SCAN, and a calculation can end in one that is up to 0.1 eV per atom above the lowest, with another gap and another ranking of the magnetic orders. In our tests against measurement, r²SCAN bound uranium's fluorides and chlorides too strongly, by 0.06 to 0.24 eV per atom, and most at its highest valences.", "The ground state's moments on uranium are the spins alone, without the orbital moments that spin–orbit coupling brings. The real moments on uranium, and their order, may be quite different, or they may vanish.", "r²SCAN puts the filled 5f levels of uranium too high and the empty ones too low, so the real gap may be much wider than r²SCAN's, as it was by 1.5 to 2 eV in our tests of three dioxides.", "With spin–orbit coupling a gap in r²SCAN+rVV10 is usually too narrow, so it needn't be nearer the real one than the gap without.", "r²SCAN+rVV10 can choose the wrong magnetic order, or give one to a crystal that really has none."], "caution": "Some of these results are doubtful; see the notes after them.", "values": {"curie_temperature_K": null}, "structure": {"cell": {"a": 6.886, "b": 5.235, "c": 7.769, "beta": 120.05}, "sites": [["U", "2e", 0, 0.0272, 0.25], ["Sn", "2f", 0.5, 0.5257, 0.25], ["F", "4g", 0.1112, 0.2094, 0.0307], ["F", "4g", 0.2517, 0.3201, 0.4274], ["F", "4g", 0.3184, 0.1817, 0.8058]], "relaxed_in": "r²SCAN+rVV10", "starting_structure": "a guess, made by putting other elements into another crystal's structure, and relaxing or resizing it with learned potentials"}, "ground_state": {"method": "r²SCAN+rVV10", "program": "dft", "energy_above_hull_meV_per_atom": 0, "magnetic_order": "ferromagnetic", "kind_of_order_is_decided_in_this_method": false}, "notes_on_the_results": {"notes": ["Because of the f moments of U, none of the figures below is given as a value.", "They are fitted to E = −Σ J e·e over pairs of unit vectors, so a positive J favours parallel spins. There are 7 couplings, out to 7.8 Å, which take in those of longer bonds. Of the couplings, 4 are too small to tell from none, and taken as none. The fit has no separate term for 2 bonds within that reach, the shortest at 6.75 Å, so their couplings are either missing or taken in by others. The fit misses the energies by 0.02 meV per spin, where those energies span 1.6 meV per spin. The spins are U 2.0 μB, by the orders' net moments. Spin–orbit coupling is left out, and the functional describes the f moments of U badly, so what follows may be far from the truth.", "The chief couplings in meV, each with the first atom's number of such neighbours: U–U +0.77 (2 at 3.89 Å), +0.02 (2 at 5.98 Å), +0.02 (2 at 6.89 Å).", "All of one atom's couplings add up to: U +1.61 meV.", "In the model this order is stable against every small turn, so no spiral, canting or other order lies lower.", "In a classical Monte Carlo (UppASD) it orders at 1.1 K, against 6.2 K in mean field. In one direction its order has next to no stiffness, since its layers or chains are hardly coupled or since couplings cancel, and a lone layer or chain of such spins never quite orders. So the Monte Carlo's figure is only an estimate: the temperature at which the order spreads across the finite sample that was simulated, or across one of its layers. Whether and where the real crystal orders would depend on its anisotropy and on quantum fluctuations, which are left out. The Curie–Weiss temperature is +6.2 K for these classical spins.", "Magnons, by UppASD's linear spin-wave theory without anisotropy: their band is 3.1 meV wide, and some spins twist almost freely, at least in one direction, so no stiffness is given for the long waves.", "The remaining notes are on the crystal's structure and ground state.", "The magnetic order is undecided, since the lowest states are too close to rank with confidence.", "The gap depends on the order: in r²SCAN+rVV10 and on the same k-points, another state, with opposed spins and no net moment, has a gap that is 0.05 eV wider."]}, "run_times": {"this_property": ["r²SCAN+rVV10 single point, 21 runs (spin-polarised): from 16 s (32 atoms, 36 k-points) to 66 s (32 atoms, 48 k-points) on 16 vCPUs (Intel Xeon), summing to 12 min.", "UppASD, classical Heisenberg Monte Carlo temperature scan with the model's ground state and spin waves (2 spins and 6 couplings per cell, supercells of some thousands of spins): 20 s on 16 vCPUs (AMD EPYC).", "Together these used 3.4 vCPU-hours."]}}